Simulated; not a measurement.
{"formula": "CaPtP", "space_group": "I4_1md", "property": "orbital make-up of the electronic states", "method": {"name": "r²SCAN, with Löwdin's projections of the states", "program": "our DFT code", "known_error": "In our tests on 61 crystals, our DFT code and VASP agreed within 0.05 eV on a centre and 1 point on a share nine times in ten, but another choice of orbitals often changes a share by 10 to 60% of itself, and typically moves a centre by 0.1 eV, or by 0.3 for an early metal's d and 0.7 for a metal's p."}, "notes": ["Our DFT code projects the states on free atoms' orbitals, made orthogonal by Löwdin's method, and our own script averages over energy, so counts and shares are approximate.", "A shell's centre is the mean energy of the middle 80% of its filled states, over all its element's atoms, and its marks are the means around their 10% and 90% points. Its count includes its share of the bonds, so a formally empty shell has one too.", "Energies are from the Fermi level, and states are counted down to −12 eV, or −17 for P 3p. A shell may have gaps between its marks, so its centre is a mean and needn't be a level. Weight in a distant band can pull a mark far out, and the centre too.", "Densities of states are of both spins, and are converged to about 5%, except beside narrow peaks and in dips. Those at the Fermi level are averaged over about 0.1 eV, so beside a steep edge they take in its tail.", "The rest of the states lies in shells that aren't named, such as most elements' outer s, or in no orbital, as between the atoms. Most metals' empty p shells aren't projected on, so their neighbours' counts and shares take in part of that weight.", "The empty d shell of Ca is projected on for the shares, and not for the counts.", "The d shell of Ca is wide enough to take in part of the neighbours' states, so its weight at the Fermi level can be too high.", "These states are calculated without spin–orbit coupling, which would split Pt 5d."], "caution": "The crystal's structure or ground state is in some doubt; see the notes after the results.", "structure": {"cell": {"a": 4.113, "c": 41.848}, "sites": [["Ca", "4a", 0, 0, 0], ["Ca", "4a", 0, 0, 0.1668], ["Ca", "4a", 0, 0, 0.333], ["Pt", "4a", 0, 0, 0.5282], ["Pt", "4a", 0, 0, 0.6938], ["Pt", "4a", 0, 0, 0.8618], ["P", "4a", 0, 0, 0.4721], ["P", "4a", 0, 0, 0.6382], ["P", "4a", 0, 0, 0.8054]], "relaxed_in": "r²SCAN", "starting_structure": "a calculated one from the Open Quantum Materials Database"}, "values": {"filled_shells": {"Pt 5d": {"electrons_per_atom": 9.1, "centre_eV": -3.68, "lower_mark_eV": -5.7, "upper_mark_eV": -1.6}, "P 3p": {"electrons_per_atom": 4.1, "centre_eV": -3.69, "lower_mark_eV": -6.2, "upper_mark_eV": -0.6}}, "states_at_the_fermi_level_per_eV_per_atom": 0.35, "mean_states_per_eV_per_atom_in_ranges_from_the_fermi_level": {"−1.5 to 0 eV": 0.55, "−0.3 to 0 eV": 0.41, "0 to 0.3 eV": 0.31, "0 to 1.5 eV": 0.3}, "shares_at_the_fermi_level_percent": {"P 3p": 43, "Pt 5d": 31, "Ca 3d": 17, "the rest": 10}, "states_at_the_fermi_level_per_eV_per_atom_of_its_element": {"Ca 3d": 0.17, "Pt 5d": 0.32, "P 3p": 0.45}}, "ground_state": {"method": "r²SCAN", "program": "our DFT code", "energy_above_hull_meV_per_atom": 22, "magnetic_order": "none"}, "notes_on_the_results": {"notes": ["Within 1.5 eV of the Fermi level the density of states, per eV and atom and averaged over about 0.1 eV, is highest (0.65) at −1.45 eV. Within 1.5 eV of the Fermi level it is lowest (0.23) at +0.40 eV.", "The remaining notes are on the crystal's structure and ground state.", "The crystal lies 22 meV per atom above another structure of this formula, one from the Materials Project in space group Pmc2_1."]}, "run_times": {"this_property": ["Our DFT code, r²SCAN single point with density of states, 2 runs (18 atoms, 9×9×9 k-mesh, 16×16×16 k-mesh for the density of states): 2.3 to 2.5 min each on 16 vCPUs (AMD EPYC).", "Of these, the runs added for the analysis of the shells (methods run: r²SCAN) used 36 vCPU-minutes.", "Of these, the runs added for the analysis of the Fermi level (methods run: r²SCAN) used 40 vCPU-minutes.", "A calculation may also rest on runs that weren't added for it."]}}